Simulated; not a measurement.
{"formula": "Mg8NiIr2", "space_group": "C2/m", "property": "Bader charges", "method": {"name": "r²SCAN, with Bader's analysis of the density", "program": "our DFT code", "known_error": "In our tests on over 100 crystals, our DFT code's and VASP's mean charges of an element differed by 0.01 e in the median, and by about 0.3 e at most, in perchlorates, where our DFT code's match a calculation with all the electrons."}, "notes": ["A Bader charge is not an oxidation state: in a salt it's usually smaller, and in an alloy it also counts how the atoms share the space.", "Our own script averages the atoms' charges, and gives any maximum of the density on a bond between two like atoms of a non-metal or metalloid to those atoms.", "Electrons between the atoms, as in an electride, count as an atom's unless the density has a maximum there.", "The values leave out spin–orbit coupling."], "values": {"mean_charges_e": {"Mg": 1.49, "Ni": -3.35, "Ir": -4.28}, "mean_basin_volumes_Å3": {"Mg": 6.7, "Ni": 41.5, "Ir": 48.4}}, "structure": {"cell": {"a": 14.684, "b": 4.512, "c": 6.334, "beta": 114.04}, "sites": [["Mg", "4i", 0.1317, 0, 0.4194], ["Mg", "4i", 0.1569, 0, 0.902], ["Mg", "4i", 0.3229, 0, 0.7875], ["Mg", "4i", 0.4882, 0, 0.2633], ["Ni", "2a", 0, 0, 0], ["Ir", "4i", 0.3156, 0, 0.3309]], "relaxed_in": "r²SCAN", "starting_structure": "a calculated one from the Alexandria database"}, "ground_state": {"method": "r²SCAN", "program": "our DFT code", "energy_above_hull_meV_per_atom": 72, "magnetic_order": "none"}, "run_times": {"this_property": ["Our DFT code, r²SCAN single point with Bader charges (11 atoms, 480 k-points): 20 s on 16 vCPUs (AMD EPYC)."]}}